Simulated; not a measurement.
{"material": "amorphous Al₇₂Ti₁₉Mg₉ oxide", "family": "silicate glasses and oxynitrides", "design": {"base": "Al", "second": "Mg", "second_percent": 9, "third": "Ti", "third_percent": 19, "fourth": null, "fourth_percent": 0, "nitrogen": 0}, "nominal_atomic_percent": {"Al": 28.24, "Mg": 3.53, "O": 60.78, "Ti": 7.45}, "method": "One cell of this glass, which learned potentials quenched from the melt and DFT then relaxed. One cell's values scatter about the glass's. Springs kept the hot anions from pairing. So fast a quench leaves more disorder than a real glass has, and the composition may really crystallise or unmix. VASP then calculated the cells in r²SCAN+rVV10 at one k-point, without spin. A learned potential proposes how the ions follow a strain or a field, and directions in which it slides are pinned. That can leave one cell's modulus a fifth too high. The moduli are Voigt's averages, an upper bound. Neighbours are counted within 1.32 times the cation's usual distance to its three nearest anions, and their means are over the cations. The mean bond length averages each kind of bond's median. The formation energy is from the elements' crystals and molecules, with no correction. The electrons' responses are plain r²SCAN's. The spectrum is of independent electrons on a finer mesh, with the empty bands raised by HSE06's shift. Tauc's line is fitted where α is 30,000 to 200,000 per cm, and no gap is given where it ends well below the cells' lowest transitions. The index is at 633 nm, from ε∞ in a finite field, with that spectrum's dispersion.", "check_against_measurements": {"summary": "Against measurements on dense films and bulk glasses of oxides and oxynitrides, this method's mean error, and its root-mean-square error in a change, were: density 1% low and 5% (45 cases); Young's modulus 18% low and 21% (29 cases); index 1% high and 3% (34 cases); dielectric constant κ 3% low and 37% (76 cases); Tauc gap 13% low and 23% (31 cases, and 1 with no value). Over amorphous materials of all sorts, they were 1% high and 2% for 50 bond lengths, and 1% high and 13% for 53 coordination numbers. No formation energy or thermal conductivity was compared.", "properties": {"density": {"bar": "met", "least_change_taken_as_resolved": "12%"}, "Young's modulus": {"bar": "missed, with an error in a change of 21% (23% among films), against a bar of 11% and 64% for predicting no change", "least_change_taken_as_resolved": "26%"}, "refractive index": {"bar": "missed, with an error in a change of 4.1% among films, against a bar of 3.5% and 19% for predicting no change", "least_change_taken_as_resolved": "7%"}, "dielectric constant κ": {"bar": "missed, with an error in a change of 37% (45% among films), against a bar of 15% and 90% for predicting no change", "least_change_taken_as_resolved": "45%"}, "Tauc gap": {"bar": "missed, with an error in a change of 23%, against a bar of 9% and 39% for predicting no change", "least_change_taken_as_resolved": "26%"}, "mean bond length": {"bar": "missed, with an error in a change of 2.7% among films, against a bar of 2% and 22% for predicting no change", "least_change_taken_as_resolved": "4%"}, "mean coordination number": {"bar": "missed, with an error in a change of 13% (15% among films), against a bar of 10% and 69% for predicting no change", "least_change_taken_as_resolved": "17%"}}}, "atoms_in_the_cell": {"Al": 28, "Mg": 4, "O": 60, "Ti": 7}, "density_g_per_cm3": 3.176, "youngs_modulus_gpa": 124.885, "mean_coordination": 4.667, "mean_bond_length_angstrom": 1.85, "formation_energy_ev_per_atom": -3.211, "bulk_modulus_gpa": 109.108, "shear_modulus_gpa": 47.694, "failures": [], "structure_from_the_learned_potential": {"cubic_cell_side_angstrom": 10.408, "positions_angstrom": {"Al": [[7.513, 2.28, 4.951], [2.352, 3.887, 6.248], [0.636, 2.049, 6.729], [2.713, 9.037, 5.762], [5.54, 5.287, 2.499], [7.163, 9.389, 3.549], [0.384, 0.489, 9.654], [1.771, 3.826, 3.219], [2.537, 8.626, 2.69], [5.483, 7.204, 5.726], [7.209, 4.736, 7.497], [8.636, 1.297, 7.537], [7.347, 8.986, 6.669], [3.604, 2.803, 1.622], [1.91, 0.999, 4.041], [8.009, 7.08, 2.077], [2.41, 6.487, 4.673], [4.626, 3.758, 8.24], [7.872, 8.469, 9.714], [9.726, 7.537, 4.611], [10.177, 9.869, 2.346], [7.946, 0.723, 0.833], [9.292, 0.169, 4.913], [5.281, 7.964, 1.193], [5.569, 4.196, 5.387], [4.977, 8.428, 8.714], [1.989, 3.189, 9.474], [2.957, 6.039, 1.444]], "Mg": [[3.581, 0.215, 0.466], [6.781, 4.078, 0.298], [0.359, 7.774, 0.153], [6.264, 0.877, 8.879]], "O": [[8.914, 4.161, 0.719], [8.046, 3.085, 3.416], [8.786, 7.633, 0.608], [6.569, 8.07, 2.399], [1.915, 6.605, 0.215], [2.022, 5.622, 6.948], [5.727, 8.321, 7.17], [7.536, 10.18, 9.883], [8.971, 8.913, 3.312], [6.109, 7.954, 10.025], [8.319, 2.407, 8.829], [9.194, 9.085, 5.869], [0.776, 4.531, 9.125], [0.491, 6.949, 8.495], [4.824, 2.028, 8.297], [6.995, 0.22, 2.243], [2.796, 6.894, 2.956], [2.121, 0.129, 9.454], [3.609, 7.362, 8.65], [1.81, 2.036, 5.413], [3.681, 7.525, 5.462], [6.204, 5.738, 6.444], [7.17, 5.482, 1.84], [4.539, 1.243, 1.975], [1.069, 7.634, 4.529], [3.865, 8.951, 1.517], [3.302, 4.521, 9.154], [6.724, 8.372, 4.992], [1.074, 8.915, 1.754], [7.099, 3.438, 6.244], [4.17, 3.935, 6.494], [0.117, 4.084, 3.015], [7.595, 0.495, 4.553], [0.418, 3.797, 6.516], [5.778, 2.614, 4.293], [4.695, 6.289, 1.305], [9.266, 1.718, 5.87], [8.233, 8.149, 8.017], [9.681, 6.571, 6.137], [2.68, 9.801, 4.08], [2.369, 2.202, 2.872], [3.135, 2.255, 0.06], [10.321, 0.861, 7.877], [9.007, 6.344, 3.362], [10.189, 9.227, 9.349], [2.176, 2.455, 7.803], [2.349, 4.704, 4.608], [9.678, 0.446, 0.994], [3.524, 10.307, 6.685], [4.662, 10.099, 9.234], [5.286, 5.506, 4.182], [7.28, 0.279, 7.247], [5.224, 3.679, 1.812], [2.678, 4.374, 1.807], [1.291, 8.975, 6.789], [6.144, 4.402, 8.866], [8.814, 4.907, 8.2], [7.001, 2.196, 0.783], [0.457, 2.285, 9.998], [0.211, 0.452, 3.769]], "Ti": [[2.361, 6.155, 8.796], [10.224, 8.474, 7.623], [6.075, 1.939, 2.491], [0.007, 5.439, 7.3], [8.885, 4.456, 2.624], [3.372, 0.803, 8.179], [9.58, 3.599, 9.57]]}}, "structure_relaxed_by_dft": {"cubic_cell_side_angstrom": 10.394, "positions_angstrom": {"Al": [[7.493, 2.277, 4.971], [2.35, 3.894, 6.248], [0.628, 2.059, 6.716], [2.693, 9.009, 5.742], [5.55, 5.295, 2.518], [7.143, 9.376, 3.523], [0.387, 0.492, 9.647], [1.773, 3.793, 3.219], [2.548, 8.62, 2.655], [5.477, 7.17, 5.685], [7.208, 4.73, 7.512], [8.62, 1.298, 7.542], [7.327, 8.961, 6.635], [3.616, 2.794, 1.624], [1.894, 0.98, 4.027], [8.037, 7.115, 2.11], [2.411, 6.471, 4.657], [4.622, 3.75, 8.239], [7.856, 8.457, 9.698], [9.714, 7.519, 4.625], [10.144, 9.835, 2.325], [7.935, 0.742, 0.812], [9.276, 0.19, 4.921], [5.278, 7.941, 1.167], [5.57, 4.206, 5.402], [4.959, 8.407, 8.674], [1.994, 3.184, 9.469], [2.957, 6.015, 1.443]], "Mg": [[3.584, 0.221, 0.451], [6.782, 4.096, 0.323], [0.364, 7.762, 0.138], [6.24, 0.852, 8.825]], "O": [[8.904, 4.166, 0.735], [8.021, 3.102, 3.445], [8.776, 7.616, 0.594], [6.549, 8.062, 2.377], [1.903, 6.581, 0.223], [2.005, 5.611, 6.948], [5.715, 8.296, 7.137], [7.518, 10.173, 9.857], [8.932, 8.839, 3.234], [6.098, 7.935, 9.982], [8.315, 2.393, 8.851], [9.174, 9.062, 5.821], [0.775, 4.522, 9.122], [0.492, 6.948, 8.485], [4.814, 2.02, 8.272], [6.993, 0.221, 2.218], [2.781, 6.891, 2.941], [2.122, 0.134, 9.432], [3.577, 7.37, 8.624], [1.788, 2.024, 5.393], [3.675, 7.506, 5.453], [6.222, 5.731, 6.45], [7.18, 5.499, 1.868], [4.552, 1.239, 1.968], [1.07, 7.61, 4.562], [3.868, 8.934, 1.484], [3.302, 4.518, 9.152], [6.714, 8.355, 4.962], [1.078, 8.913, 1.734], [7.082, 3.417, 6.278], [4.165, 3.942, 6.498], [0.117, 4.043, 3.018], [7.587, 0.5, 4.524], [0.404, 3.799, 6.506], [5.759, 2.633, 4.31], [4.694, 6.268, 1.303], [9.239, 1.73, 5.872], [8.225, 8.155, 7.996], [9.63, 6.563, 6.148], [2.676, 9.776, 4.055], [2.369, 2.171, 2.855], [3.15, 2.25, 0.055], [10.304, 0.881, 7.872], [9.017, 6.319, 3.386], [10.177, 9.22, 9.334], [2.172, 2.465, 7.785], [2.353, 4.689, 4.599], [9.664, 0.446, 0.979], [3.524, 10.289, 6.648], [4.651, 10.076, 9.199], [5.286, 5.538, 4.204], [7.275, 0.275, 7.212], [5.222, 3.683, 1.846], [2.675, 4.353, 1.808], [1.271, 9.003, 6.778], [6.135, 4.393, 8.875], [8.805, 4.903, 8.22], [7.005, 2.222, 0.821], [0.474, 2.281, 9.998], [0.191, 0.422, 3.756]], "Ti": [[2.35, 6.141, 8.794], [10.199, 8.467, 7.614], [6.083, 1.936, 2.511], [10.393, 5.437, 7.299], [8.874, 4.459, 2.647], [3.359, 0.798, 8.144], [9.576, 3.593, 9.579]]}}, "run_times": ["melt and quench on the learned potential PET-MAD-S 1.6 (with VASP's single points, to correct its pressure), 6 runs (97 to 100 atoms): 2,871 to 7,190 s each on 4 vCPUs (AMD EPYC, Intel Xeon).", "r²SCAN+rVV10 relaxation in VASP, 6 runs (97 to 100 atoms): 343 to 1,206 s each on 16 vCPUs (AMD EPYC, Intel Xeon).", "r²SCAN response to a field in VASP, 4 runs (99 to 100 atoms): 580 to 1,589 s each on 16 vCPUs (AMD EPYC, Intel Xeon).", "r²SCAN+rVV10 force constants in VASP, 4 runs (99 to 100 atoms): 494 to 685 s each on 16 vCPUs (AMD EPYC).", "r²SCAN+rVV10 elastic constants in VASP, 6 runs (97 to 100 atoms): 590 to 1,050 s each on 16 vCPUs (AMD EPYC).", "HSE06 levels in VASP, 4 runs (99 to 100 atoms): 133 to 196 s each on 16 vCPUs (AMD EPYC).", "r²SCAN optical spectrum in VASP, 4 runs (99 to 100 atoms): 324 to 632 s each on 16 vCPUs (AMD EPYC, Intel Xeon)."]}